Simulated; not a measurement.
{"material": "amorphous Hf₅₃La₂₄Ta₁₆Ti₇ oxide", "family": "optical oxide films and glasses", "design": {"base": "Hf", "second": "Ti", "second_percent": 7, "third": "Ta", "third_percent": 16, "fourth": "La", "fourth_percent": 24}, "nominal_atomic_percent": {"Hf": 17.91, "La": 8.11, "O": 66.22, "Ta": 5.41, "Ti": 2.36}, "method": "One cell of this glass, which learned potentials quenched from the melt and DFT then relaxed. One cell's values scatter about the glass's. Springs kept the hot anions from pairing. So fast a quench leaves more disorder than a real glass has, and the composition may really crystallise or unmix. VASP then calculated the cells in r²SCAN+rVV10 at one k-point, without spin. A cell counts as relaxed if no force is over 0.15 eV/Å. A learned potential proposes how the ions follow a strain or a field, and directions in which it slides are pinned. That can leave one cell's modulus a fifth too high. The moduli are Voigt's averages, an upper bound. Neighbours are counted within 1.32 times the cation's usual distance to its three nearest anions, and their means are over the cations. The mean bond length averages each kind of bond's median. The formation energy is from the elements' crystals and molecules, whose runs had their own cutoff and k-meshes, with no correction. The electrons' responses are plain r²SCAN's. The spectrum is of independent electrons on a finer mesh, with the empty bands raised by HSE06's shift. Tauc's line is fitted where α is 30,000 to 200,000 per cm, and no gap is given where it ends well below the cells' lowest transitions. The index is at 633 nm, from ε∞ in a finite field, with that spectrum's dispersion.", "check_against_measurements": {"summary": "Against measurements on dense films and bulk glasses of oxides and oxynitrides, this method's mean error, and its root-mean-square error in a change, were: density 1% low and 5% (45 cases); Young's modulus 18% low and 21% (29 cases); index 1% high and 3% (34 cases); dielectric constant κ 3% low and 37% (76 cases); Tauc gap 13% low and 23% (31 cases, and 1 with no value). Over amorphous materials of all sorts, they were 1% high and 2% for 50 bond lengths, and 1% high and 13% for 53 coordination numbers. No formation energy or thermal conductivity was compared.", "properties": {"density": {"bar": "met", "least_change_taken_as_resolved": "12%"}, "Young's modulus": {"bar": "missed, with an error in a change of 21% (23% among films), against a bar of 11% and 64% for predicting no change", "least_change_taken_as_resolved": "26%"}, "refractive index": {"bar": "missed, with an error in a change of 4.1% among films, against a bar of 3.5% and 19% for predicting no change", "least_change_taken_as_resolved": "7%"}, "dielectric constant κ": {"bar": "missed, with an error in a change of 37% (45% among films), against a bar of 15% and 90% for predicting no change", "least_change_taken_as_resolved": "57%"}, "Tauc gap": {"bar": "missed, with an error in a change of 23%, against a bar of 9% and 39% for predicting no change", "least_change_taken_as_resolved": "26%"}, "mean bond length": {"bar": "missed, with an error in a change of 2.7% among films, against a bar of 2% and 22% for predicting no change", "least_change_taken_as_resolved": "4%"}, "mean coordination number": {"bar": "missed, with an error in a change of 13% (15% among films), against a bar of 10% and 69% for predicting no change", "least_change_taken_as_resolved": "17%"}}}, "atoms_in_the_cell": {"Hf": 18, "La": 8, "O": 67, "Ta": 6, "Ti": 2}, "density_g_per_cm3": 8.039, "youngs_modulus_gpa": 126.207, "mean_coordination": 6.382, "mean_bond_length_angstrom": 2.191, "formation_energy_ev_per_atom": -3.619, "static_dielectric_constant": 19.093, "refractive_index": 2.082, "tauc_gap_ev": 4.719, "bulk_modulus_gpa": 96.906, "shear_modulus_gpa": 49.187, "electronic_dielectric_constant": 4.198, "hse06_gap_between_levels_at_gamma_ev": 4.647, "failures": [], "structure_from_the_learned_potential": {"cubic_cell_side_angstrom": 11.103, "positions_angstrom": {"Hf": [[11.058, 0.673, 3.059], [9.797, 7.009, 6.847], [7.867, 10.976, 0.768], [10.526, 2.032, 5.914], [0.394, 9.149, 5.106], [0.705, 4.059, 8.11], [3.934, 9.58, 5.896], [5.654, 10.198, 9.049], [5.072, 8.111, 0.407], [9.577, 1.978, 9.235], [6.998, 6.647, 9.321], [7.616, 0.532, 7.01], [3.333, 5.599, 10.396], [7.913, 1.447, 3.846], [8.229, 7.878, 1.715], [7.145, 7.306, 4.762], [0.734, 3.12, 0.252], [2.129, 3.929, 5.286]], "La": [[5.447, 2.357, 9.328], [3.465, 6.733, 3.277], [10.672, 5.414, 3.483], [3.01, 0.135, 0.935], [2.266, 8.746, 9.367], [10.204, 5.941, 10.537], [6.752, 4.998, 1.986], [9.814, 9.617, 9.095]], "O": [[0.12, 4.067, 5.607], [3.409, 1.029, 9.1], [4.348, 9.326, 2.163], [9.886, 2.177, 3.95], [2.37, 4.57, 7.2], [5.83, 6.507, 7.617], [7.536, 8.865, 3.472], [0.669, 2.147, 9.334], [2.811, 2.557, 0.276], [5.545, 3.288, 0.639], [5.35, 6.168, 10.598], [7.881, 6.492, 0.257], [6.319, 8.46, 9.884], [8.31, 2.314, 5.882], [9.712, 0.703, 7.535], [8.145, 7.967, 6.228], [5.333, 8.445, 4.747], [0.221, 7.967, 10.493], [7.678, 2.202, 8.441], [9.947, 3.479, 10.492], [9.034, 0.637, 2.261], [10.858, 8.774, 7.015], [6.538, 0.403, 2.499], [2.337, 8.605, 5.264], [3.859, 1.71, 2.646], [10.143, 7.133, 1.627], [3.861, 2.712, 5.125], [8.278, 6.41, 3.213], [8.862, 7.364, 8.808], [10.963, 0.075, 5.148], [2.783, 0.18, 6.136], [1.253, 2.253, 6.916], [3.123, 4.988, 1.184], [4.173, 9.746, 10.511], [6.039, 3.807, 6.675], [1.854, 5.229, 3.859], [1.455, 4.688, 9.966], [10.672, 7.316, 4.947], [4.57, 4.397, 3.089], [7.69, 4.769, 8.817], [1.544, 7.702, 2.342], [4.313, 4.36, 8.945], [4.648, 10.885, 4.403], [6.268, 5.52, 4.537], [1.304, 9.948, 0.436], [10.905, 5.827, 8.096], [2.015, 11.002, 3.251], [7.365, 0.004, 5.081], [3.184, 6.683, 8.495], [6.324, 0.421, 10.532], [1.431, 2.167, 4.249], [6.704, 3.035, 3.719], [5.686, 7.011, 2.099], [3.161, 7.423, 0.072], [4.249, 9.293, 7.789], [7.611, 10.091, 8.269], [1.059, 10.58, 8.607], [0.639, 1.492, 1.384], [8.629, 5.338, 6.134], [9.21, 9.358, 0.687], [5.709, 0.623, 7.637], [9.133, 0.47, 10.405], [10.851, 9.655, 3.004], [6.69, 9.316, 1.218], [3.966, 5.337, 5.538], [9.882, 3.325, 7.621], [0.08, 4.545, 1.413]], "Ta": [[4.232, 5.53, 7.445], [3.023, 1.048, 4.394], [5.853, 9.85, 3.177], [0.303, 8.634, 1.384], [7.946, 3.933, 7.144], [3.973, 3.304, 1.597]], "Ti": [[5.444, 3.95, 4.811], [1.889, 0.978, 8.2]]}}, "structure_relaxed_by_dft": {"cubic_cell_side_angstrom": 11.075, "positions_angstrom": {"Hf": [[11.011, 0.688, 3.043], [9.778, 7.007, 6.825], [7.852, 10.945, 0.765], [10.501, 2.025, 5.884], [0.394, 9.119, 5.057], [0.698, 4.05, 8.087], [3.931, 9.553, 5.891], [5.649, 10.161, 9.022], [5.054, 8.1, 0.423], [9.571, 1.962, 9.193], [6.981, 6.628, 9.313], [7.608, 0.514, 6.984], [3.331, 5.587, 10.372], [7.887, 1.462, 3.833], [8.223, 7.85, 1.728], [7.131, 7.284, 4.768], [0.768, 3.116, 0.226], [2.125, 3.927, 5.277]], "La": [[5.432, 2.341, 9.312], [3.45, 6.731, 3.32], [10.599, 5.333, 3.496], [2.982, 0.121, 0.935], [2.281, 8.722, 9.345], [10.17, 5.917, 10.517], [6.706, 4.999, 1.977], [9.813, 9.591, 9.081]], "O": [[0.124, 4.083, 5.617], [3.42, 0.999, 9.033], [4.34, 9.327, 2.165], [9.859, 2.225, 3.922], [2.395, 4.52, 7.207], [5.814, 6.513, 7.612], [7.532, 8.832, 3.474], [0.681, 2.137, 9.297], [2.856, 2.512, 0.211], [5.568, 3.26, 0.638], [5.348, 6.153, 10.616], [7.874, 6.47, 0.263], [6.319, 8.441, 9.886], [8.274, 2.306, 5.856], [9.7, 0.7, 7.506], [8.127, 7.973, 6.231], [5.326, 8.437, 4.76], [0.238, 7.937, 10.466], [7.662, 2.185, 8.406], [9.959, 3.481, 10.419], [9.017, 0.659, 2.245], [10.841, 8.761, 6.979], [6.532, 0.421, 2.491], [2.344, 8.567, 5.255], [3.808, 1.697, 2.644], [10.13, 7.1, 1.643], [3.856, 2.707, 5.11], [8.255, 6.371, 3.217], [8.838, 7.34, 8.787], [10.907, 0.082, 5.118], [2.759, 0.178, 6.153], [1.24, 2.256, 6.889], [3.077, 4.932, 1.165], [4.166, 9.726, 10.49], [6.005, 3.836, 6.655], [1.823, 5.207, 3.832], [1.462, 4.681, 9.939], [10.636, 7.293, 4.912], [4.535, 4.377, 3.073], [7.664, 4.743, 8.814], [1.576, 7.752, 2.344], [4.327, 4.355, 8.947], [4.62, 10.869, 4.403], [6.199, 5.535, 4.511], [1.244, 9.965, 0.415], [10.872, 5.811, 8.076], [1.983, 10.945, 3.274], [7.344, 11.069, 5.043], [3.175, 6.659, 8.476], [6.307, 0.417, 10.505], [1.404, 2.157, 4.273], [6.701, 3.063, 3.716], [5.675, 7.024, 2.125], [3.147, 7.407, 0.076], [4.249, 9.244, 7.778], [7.603, 10.055, 8.255], [1.056, 10.552, 8.586], [0.691, 1.514, 1.403], [8.58, 5.345, 6.112], [9.201, 9.336, 0.686], [5.701, 0.599, 7.592], [9.118, 0.479, 10.385], [10.795, 9.638, 2.989], [6.684, 9.291, 1.234], [3.921, 5.34, 5.514], [9.848, 3.32, 7.585], [0.053, 4.506, 1.404]], "Ta": [[4.23, 5.503, 7.422], [3.0, 1.041, 4.392], [5.854, 9.836, 3.187], [0.294, 8.614, 1.371], [7.923, 3.92, 7.128], [3.971, 3.273, 1.574]], "Ti": [[5.411, 3.946, 4.787], [1.901, 0.954, 8.131]]}}, "run_times": ["melt and quench on the learned potential PET-MAD-S 1.6 (with VASP's single points, to correct its pressure), 6 runs (98 to 103 atoms): 5,274 to 7,970 s each on 4 vCPUs (AMD EPYC, Intel Xeon).", "r²SCAN+rVV10 relaxation in VASP, 6 runs (98 to 103 atoms): 669 to 2,041 s each on 16 vCPUs (AMD EPYC, Intel Xeon).", "r²SCAN response to a field in VASP, 4 runs (98 to 103 atoms): 1,884 to 2,497 s each on 16 vCPUs (AMD EPYC, Intel Xeon).", "r²SCAN+rVV10 force constants in VASP, 4 runs (98 to 103 atoms): 676 to 1,105 s each on 16 vCPUs (AMD EPYC, Intel Xeon).", "r²SCAN+rVV10 elastic constants in VASP, 6 runs (98 to 103 atoms): 1,382 to 3,767 s each on 16 vCPUs (AMD EPYC, Intel Xeon).", "HSE06 levels in VASP, 4 runs (98 to 103 atoms): 198 to 457 s each on 16 vCPUs (AMD EPYC, Intel Xeon).", "r²SCAN optical spectrum in VASP, 4 runs (98 to 103 atoms): 535 to 1,473 s each on 16 vCPUs (AMD EPYC, Intel Xeon)."]}